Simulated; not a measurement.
{"formula": "Ba2Ir3PtSn4", "space_group": "P-4m2", "property": "relaxed structure and formation energy", "method": {"name": "r²SCAN", "program": "our DFT code", "known_error": "On alloys and other crystals with few anions or none in our tests, it missed measured formation enthalpies by 0.05 eV per atom and volumes by 1.5% on average. Its competing phases and elements may have used any of our builds. Put on one zero, their energies agreed within 0.13 meV per atom in nine of ten, but about one magnetic run in fifty ended in another state."}, "notes": ["A learned potential took the relaxation's first steps, and DFT finished it. No distortion of lower symmetry was looked for, except any that an order of spins or orbitals brings, so the crystal may be unstable against one.", "The values with spin–orbit coupling rest on a further run, with no atom moved. All the others leave it out. In our tests on six compounds, our DFT code and VASP differed by 0.01 eV per atom on average in the coupling's effect on the formation energy.", "The hull is built from a list of measured and predicted phases of these elements, in the same method. Most of those were relaxed by a learned potential and then loosely by DFT, which in a few left the potential's cell as it was.", "In our tests the cohesive energies of 22 transition metals missed by 0.4 eV per atom on average, and a compound carries its elements' errors in proportion.", "The states at the Fermi level are averaged over about 0.1 eV.", "A label such as Ir1 counts that element's sites, in the structure's order.", "The formation energy is relative to bcc Ba, fcc Ir, fcc Pt and grey Sn.", "Our list of phases has no other structure of this formula, so none was compared.", "r²SCAN puts grey tin, the reference for Sn, about 0.1 eV per atom too far below white tin, the metal (against the real difference in Mehl et al., arXiv:2010.07168). So a metal's formation energy can be about 0.1 eV too high for each Sn atom, as our fit to measured intermetallics also finds, with a wide scatter. That changes its energy above the hull only where elemental Sn is a competing phase."], "structure": {"cell": {"a": 4.697, "c": 10.707}, "sites": [["Ba", "2g", 0, 0.5, 0.2451], ["Ir", "1a", 0, 0, 0], ["Ir", "2g", 0, 0.5, 0.6257], ["Pt", "1b", 0.5, 0.5, 0], ["Sn", "1c", 0.5, 0.5, 0.5], ["Sn", "1d", 0, 0, 0.5], ["Sn", "2g", 0, 0.5, 0.8769]], "relaxed_in": "r²SCAN", "before_relaxation": {"source": "a calculated one from the Alexandria database", "space_group": "P-4m2", "cell": {"a": 4.745, "c": 10.732}, "sites": [["Ba", "2g", 0, 0.5, 0.2452], ["Ir", "1a", 0, 0, 0], ["Ir", "2g", 0, 0.5, 0.6245], ["Pt", "1b", 0.5, 0.5, 0], ["Sn", "1c", 0.5, 0.5, 0.5], ["Sn", "1d", 0, 0, 0.5], ["Sn", "2g", 0, 0.5, 0.8763]]}}, "values": {"formation_energy_eV_per_atom": -0.549, "energy_above_hull_meV_per_atom": 51, "cohesive_energy_eV_per_atom": 4.97, "band_gap_eV": 0.0, "states_at_fermi_level_per_eV_per_atom": 0.78, "unenhanced_sommerfeld_coefficient_mJ_per_K2_per_mol_of_atoms": 1.83, "density_g_per_cm3": 10.69, "volume_Å3_per_atom": 23.62, "magnetic_order": "none", "formation_energy_with_spin_orbit_eV_per_atom": -0.531, "band_gap_with_spin_orbit_eV": 0.0, "states_at_fermi_level_with_spin_orbit_per_eV_per_atom": 0.72, "dimensions_of_bonding": 3, "is_polar": false, "nearest_neighbours_Å": {"Ir–Sn": 2.69, "Pt–Sn": 2.69, "Ba–Ir": 3.52}, "neighbours": {"Ba": "6 Ir (2 at 3.52 and 4 at 3.60 Å), 2 Pt at 3.52 Å and 8 Sn (4 at 3.57 and 4 at 3.60 Å) [1 more Sn at 3.94 Å]", "Ir1": "4 Sn at 2.69 Å, 4 Pt at 3.32 Å and 4 Ba at 3.52 Å", "Ir2": "5 Sn (1 at 2.69 and 4 at 2.71 Å) and 4 Ba at 3.60 Å", "Pt": "4 Sn at 2.69 Å, 4 Ir at 3.32 Å and 4 Ba at 3.52 Å", "Sn1 and Sn2": "4 Ir at 2.71 Å, 4 Sn at 3.32 Å and 4 Ba at 3.60 Å", "Sn3": "3 Ir at 2.69 Å, 2 Pt at 2.69 Å and 4 Ba at 3.57 Å [1 more Ba at 3.94 Å]"}, "lowest_mixture_of_other_formulas": [{"formula": "Ba2Ir4Sn5", "space_group": "Cmcm", "share_of_atoms": 0.66, "formation_energy_eV_per_atom": -0.516, "structure_is_by_analogy": true}, {"formula": "BaPtSn", "space_group": "P2_13", "share_of_atoms": 0.18, "formation_energy_eV_per_atom": -0.963, "structure_is_by_analogy": true}, {"formula": "BaPt2Sn2", "space_group": "P2_1/m", "share_of_atoms": 0.1, "formation_energy_eV_per_atom": -0.869, "structure_is_from": "OQMD"}, {"formula": "Ir", "share_of_atoms": 0.06}], "energy_above_that_mixture_meV_per_atom": 51}, "notes_on_the_results": {"notes": ["No lower state came from starting with parallel or opposed spins."]}, "run_times": {"relaxation_and_ground_state": ["The learned potential PET-MAD, first guess at the structure, which DFT may not use (10 atoms): 15 s on 4 vCPUs (AMD EPYC).", "Our DFT code, r²SCAN single point, 8 runs: from 19 s (10 atoms, 128 k-points, light settings) to 59 s (20 atoms, 64 k-points, spin-polarised, light settings) on 4 vCPUs (AMD EPYC), summing to 4.6 min.", "Our DFT code, r²SCAN single point (20 atoms, 64 k-points, spin-polarised, light settings): 25 s on 16 vCPUs (AMD EPYC).", "Our DFT code, r²SCAN relaxation (10 atoms, 192 k-points, 5 steps): 14 s on 16 vCPUs (AMD EPYC).", "Our DFT code, r²SCAN single point with band energies (10 atoms, 196 k-points, bands at 111 k-points): 19 s on 16 vCPUs (AMD EPYC).", "Our DFT code, r²SCAN single point with density of states (10 atoms, 72 k-points, 576-point k-mesh for the density of states): 31 s on 4 vCPUs (AMD EPYC).", "Our DFT code, r²SCAN+SOC single point with density of states (10 atoms, 72 k-points, 576-point k-mesh for the density of states): 33 s on 16 vCPUs (AMD EPYC).", "Together these used 46 vCPU-minutes."]}}